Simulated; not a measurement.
{"formula": "LiNbO3", "space_group": "R3c", "property": "the elastic constants, and the bulk, shear and Young's moduli", "method": {"name": "small strains, starting from the crystal as relaxed in LAK", "program": "VASP 6.6.1", "run_in": "LAK", "as_run": ["VASP strained the relaxed crystal, in LAK."], "in_general": "The cell is strained slightly along each independent direction, its atoms are relaxed, and the elastic constants are read from the stresses, in the ground state's own method and magnetic order. The moduli are Hill's means for a dense polycrystal at 0 K. They say how a perfect crystal gives at first, and nothing of when it yields or breaks. Our DFT code, VASP or ABINIT gives the forces and stresses, and our own scripts fit the constants to them. Outside our DFT code they also relax the atoms, and they correct VASP's stress for its cutoff."}, "notes": ["VASP strained the relaxed crystal, in LAK."], "caution": "Some of these results are doubtful; see the notes after them.", "structure": {"cell": {"a": 5.163, "c": 14.066}, "sites": [["Li", "6a", 0, 0, 0], ["Nb", "6a", 0, 0, 0.2207], ["O", "18b", 0.0417, 0.3421, 0.2808]], "relaxed_in": "LAK", "starting_structure": "a measured one from the Crystallography Open Database"}, "values": {"bulk_modulus_in_GPa": null, "shear_modulus_in_GPa": null, "Young's_modulus_in_GPa": null}, "notes_on_the_results": {"notes": ["Stiffness: no reliable result. Two cells with opposite strains lie on average 0.07 meV per atom lower than they would if their stress were linear in the strain, so the stresses give no reliable elastic constants. That happens where the atoms are about to shift off their places, and any strain of that kind tips them.", "A linear fit to the stresses all the same gives, in GPa, C₁₁ = 191, C₁₂ = 61.0, C₁₃ = 60.5, C₃₃ = 221, C₄₄ = 46.4, C₁₄ = 14.5 (atoms relaxed under strains of about 1%, x along a and y in the plane of a and b). Hill's mean of those gives a bulk modulus of 107 GPa and a shear modulus of 56.8 GPa. These numbers may be far off, and don't count as results."]}, "run_times": {"this_calculation": ["The learned potential PET-OMat, finite-difference Hessian to precondition DFT's relaxation, 5 runs (10 atoms): 9 to 12 s each on 4 vCPUs (Intel Xeon), summing to 56 s.", "VASP, LAK relaxation in a fixed cell for the elastic constants, 5 runs (10 atoms, 196 k-points): from 3.3 min (2 steps) to 22 min (10 steps) on 16 vCPUs, summing to 54 min.", "Together these used 14 vCPU-hours."]}}